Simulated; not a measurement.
{"formula": "Mn2Al3Si3O11(OH)3", "space_group": "P2_1/m", "property": "the elastic constants, and the bulk, shear and Young's moduli", "method": {"name": "small strains, starting from the crystal as relaxed in LAK", "program": "VASP 6.6.1", "run_in": "LAK", "as_run": ["VASP strained the relaxed crystal, in LAK."], "in_general": "The cell is strained slightly along each independent direction, its atoms are relaxed, and the elastic constants are read from the stresses, in the ground state's own method and magnetic order. The moduli are Hill's means for a dense polycrystal at 0 K. They say how a perfect crystal gives at first, and nothing of when it yields or breaks. Our DFT code, VASP or ABINIT gives the forces and stresses, and our own scripts fit the constants to them. Outside our DFT code they also relax the atoms, and they correct VASP's stress for its cutoff.", "caveats": ["This is ideal sursassite. The mineral also holds some Ca, Mg and Fe."]}, "notes": ["VASP strained the relaxed crystal, in LAK."], "values": {"bulk_modulus_in_GPa": 145, "shear_modulus_in_GPa": 84, "Young's_modulus_in_GPa": 211}, "structure": {"cell": {"a": 8.672, "b": 5.772, "c": 9.744, "beta": 109.12}, "sites": [["Mn", "2e", 0.2468, 0.25, 0.3258], ["Mn", "2e", 0.335, 0.25, 0.6884], ["Al", "2a", 0, 0, 0], ["Al", "2b", 0.5, 0, 0], ["Al", "2c", 0, 0, 0.5], ["H", "2e", 0.0524, 0.25, 0.7283], ["H", "2e", 0.2049, 0.25, 0.9657], ["H", "2e", 0.4477, 0.25, 0.174], ["Si", "2e", 0.6573, 0.25, 0.4903], ["Si", "2e", 0.7061, 0.25, 0.8064], ["Si", "2e", 0.808, 0.25, 0.1943], ["O", "2e", 0.0608, 0.25, 0.6297], ["O", "2e", 0.0862, 0.25, 0.9236], ["O", "2e", 0.4133, 0.25, 0.0668], ["O", "2e", 0.4949, 0.25, 0.3543], ["O", "2e", 0.5705, 0.25, 0.8922], ["O", "2e", 0.5925, 0.25, 0.6337], ["O", "2e", 0.9147, 0.25, 0.0844], ["O", "2e", 0.9485, 0.25, 0.3602], ["O", "4f", 0.1864, 0.5172, 0.1663], ["O", "4f", 0.2276, 0.5146, 0.4986], ["O", "4f", 0.308, 0.5231, 0.8332]], "relaxed_in": "LAK", "starting_structure": "a measured one from the Crystallography Open Database"}, "notes_on_the_results": {"notes": ["Elastic constants in GPa (atoms relaxed under strains of about 1%, x along a and y in the plane of a and b): C₁₁ = 234, C₁₂ = 92.2, C₁₃ = 89.4, C₂₂ = 299, C₂₃ = 66.0, C₃₃ = 289, C₄₄ = 63.7, C₅₅ = 85.4, C₆₆ = 95.8, C₁₅ = 25.3, C₂₅ = 18.9, C₃₅ = −3.5, C₄₆ = 17.5.", "A polycrystal, by Hill's mean: bulk modulus 145 GPa, shear modulus 84.0 GPa, Young's modulus 211 GPa, Poisson's ratio 0.26."]}, "run_times": {"this_calculation": ["The learned potential PET-OMat, finite-difference Hessian to precondition DFT's relaxation, 9 runs (50 atoms): 20 to 31 s each on 4 vCPUs (AMD EPYC), summing to 3.8 min.", "VASP, LAK relaxation in a fixed cell for the elastic constants, 9 runs (50 atoms, 50 k-points, spin-polarised): from 31 min (4 steps) to 2.2 h (6 steps) on 32 vCPUs, summing to 9.9 h.", "Together these used 318 vCPU-hours."]}}